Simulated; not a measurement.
{"formula": "Ba2Au7Al", "space_group": "P-4m2", "property": "relaxed structure and formation energy", "method": {"name": "r²SCAN", "program": "dft", "known_error": "On alloys and other crystals with few anions or none in our tests, it missed measured formation enthalpies by 0.05 eV per atom and volumes by 1.5% on average. Its competing phases and elements may have used any of our builds. Put on one zero, their energies agreed within 0.13 meV per atom in nine of ten, but about one magnetic run in fifty ended in another state."}, "notes": ["A learned potential took the relaxation's first steps, and DFT finished it. No distortion of lower symmetry was looked for, except any that an order of spins or orbitals brings, so the crystal may be unstable against one.", "The values with spin–orbit coupling rest on a further run, with no atom moved. All the others leave it out.", "The hull is built from a list of measured and predicted phases of these elements, in the same method. Most of those were relaxed by a learned potential and then loosely by DFT, which in a few left the potential's cell as it was.", "In our tests the cohesive energies of 22 transition metals missed by 0.4 eV per atom on average, and a compound carries its elements' errors in proportion.", "The states at the Fermi level are averaged over about 0.1 eV.", "A label such as Au1 counts that element's sites, in the structure's order.", "The formation energy is relative to bcc Ba, fcc Au and fcc Al.", "Our list of phases has no other structure of this formula, so none was compared."], "values": {"formation_energy_eV_per_atom": -0.53, "energy_above_hull_meV_per_atom": 111, "cohesive_energy_eV_per_atom": 3.69, "band_gap_eV": 0.0, "states_at_fermi_level_per_eV_per_atom": 0.34, "unenhanced_sommerfeld_coefficient_mJ_per_K2_per_mol_of_atoms": 0.79, "density_g_per_cm3": 11.55, "volume_Å3_per_atom": 24.16, "magnetic_order": "none", "formation_energy_with_spin_orbit_eV_per_atom": -0.528, "band_gap_with_spin_orbit_eV": 0.0, "states_at_fermi_level_with_spin_orbit_per_eV_per_atom": 0.35, "dimensions_of_bonding": 3, "is_polar": false, "nearest_neighbours_Å": {"Au–Al": 2.69, "Au–Au": 2.69, "Ba–Au": 3.44}, "neighbours": {"Ba": "14 Au at 3.44 to 3.76 Å and 2 Al at 3.76 Å", "Au1 and Au2": "8 Au (4 at 2.81 and 4 at 3.25 Å) and 4 Ba at 3.57 Å [distorted cuboctahedron]", "Au3": "4 Au at 2.69 Å, 4 Al at 3.25 Å and 4 Ba at 3.76 Å", "Au4": "3 Au (2 at 2.69 and 1 at 2.70 Å), 2 Al at 2.69 Å and 4 Ba at 3.61 Å", "Au5": "5 Au (1 at 2.70 and 4 at 2.81 Å) and 4 Ba at 3.44 Å", "Al": "8 Au (4 at 2.69 and 4 at 3.25 Å) and 4 Ba at 3.76 Å [distorted cuboctahedron]"}, "lowest_mixture_of_other_formulas": [{"formula": "BaAu5Al2", "space_group": "Pnma", "share_of_atoms": 0.4, "formation_energy_eV_per_atom": -0.625, "structure_is_by_analogy": true}, {"formula": "BaAu2", "space_group": "P6/mmm", "share_of_atoms": 0.3, "formation_energy_eV_per_atom": -0.816, "structure_is_from": "the Materials Project"}, {"formula": "BaAu5", "space_group": "P6/mmm", "share_of_atoms": 0.3, "formation_energy_eV_per_atom": -0.486, "structure_is_from": "the Materials Project"}], "energy_above_that_mixture_meV_per_atom": 111}, "structure": {"cell": {"a": 4.6, "c": 11.416}, "sites": [["Ba", "2g", 0, 0.5, 0.2396], ["Au", "1a", 0, 0, 0], ["Au", "1b", 0.5, 0.5, 0], ["Au", "1c", 0.5, 0.5, 0.5], ["Au", "2g", 0, 0.5, 0.6228], ["Au", "2g", 0, 0.5, 0.8593], ["Al", "1d", 0, 0, 0.5]], "relaxed_in": "r²SCAN", "before_relaxation": {"source": "a calculated one from the Alexandria database", "space_group": "P-4m2", "cell": {"a": 4.57, "c": 11.852}, "sites": [["Ba", "2g", 0, 0.5, 0.2427], ["Au", "1a", 0, 0, 0], ["Au", "1b", 0.5, 0.5, 0], ["Au", "1c", 0.5, 0.5, 0.5], ["Au", "2g", 0, 0.5, 0.6266], ["Au", "2g", 0, 0.5, 0.8575], ["Al", "1d", 0, 0, 0.5]]}}, "notes_on_the_results": {"notes": ["No lower state came from starting with parallel spins."]}, "run_times": {"relaxation_and_ground_state": ["The learned potential PET-MAD, first guess at the structure, which DFT may not use (10 atoms): 13 s on 4 vCPUs (Intel Xeon).", "r²SCAN single point, 5 runs (10 atoms): from 20 s (128 k-points, light settings) to 57 s (384 k-points) on 4 vCPUs (Intel Xeon), summing to 3.1 min.", "r²SCAN relaxation (10 atoms, 196 k-points, 7 steps): 15 s on 16 vCPUs (Intel Xeon).", "r²SCAN single point with band energies (10 atoms, 196 k-points, bands at 101 k-points): 25 s on 16 vCPUs (Intel Xeon).", "r²SCAN single point with density of states (10 atoms, 147 k-points, 1,176-point k-mesh for the density of states): 32 s on 16 vCPUs (Intel Xeon).", "r²SCAN+SOC single point with density of states (10 atoms, 147 k-points, 1,176-point k-mesh for the density of states): 88 s on 16 vCPUs (Intel Xeon).", "Together these used 56 vCPU-minutes."]}}